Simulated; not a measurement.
{"formula": "W7MoSe16", "space_group": "P-6m2", "property": "point defect", "of": {"defect": "Se vacancy", "site": ["Se", "6n", 0.5001, 0.4999, 0.3734]}, "method": {"name": "r²SCAN+rVV10 supercell at one k-point, searched from several starting structures in PBEsol, corrected for its size, and set against HSE06's band edges", "program": "VASP 6.6.1, with our DFT code for the band edges and the permittivity, and pydefect 0.10.1 for the correction", "known_error": "Seven anion vacancies' levels were 0.6 eV from measured ones on average; formation energies were 0.5 eV off for Schottky and Frenkel pairs, nearly all in halides, and a like calculation of neutral oxygen vacancies was 0.8 eV off."}, "caution": "Some of these results are doubtful; see the notes after them.", "values": {"host_band_gap_eV": 1.48, "stable_charges": [0, -1], "transition_levels": [{"charges": "0/-1", "above_valence_band_eV": 1.02, "below_conduction_band_eV": 0.46}], "formation_energy_with_fermi_level_at_valence_band_top_eV": {"0": 2.12, "-1": 3.13, "-2": 4.85}, "formation_energy_with_fermi_level_in_mid_gap_eV": 2.12, "growth_for_these_energies": {"favours_the_defect": "most", "chemical_potentials_from_elements_at_0_K_eV": {"Se": -0.92}, "in_equilibrium_with": ["elemental W", "solid W₂MoSe₆ from our own calculations"]}, "opposite_growth": {"chemical_potentials_from_elements_at_0_K_eV": {"Se": 0.0}, "in_equilibrium_with": ["elemental Se"], "adds_to_formation_energy_eV": 0.92}, "unpaired_electrons": {"0": 0, "-1": 1}, "capture_of_a_carrier": {"charge_before": -1, "captures": "hole", "zero_phonon_line_eV": 1.02, "relaxation_energy_eV": 0.11, "mean_phonon_energy_meV": 18, "huang_rhys_factor": 5.8, "classical_barrier_to_nonradiative_capture_eV": 1.98, "emission_peak_if_radiative_eV": 0.91, "emission_width_at_300_K_eV": 0.18}}, "structure": {"cell": {"a": 6.602, "c": 13.143}, "sites": [["W", "1a", 0, 0, 0], ["W", "3j", 0.5, 0.5, 0], ["W", "3k", 0.8327, 0.1673, 0.5], ["Mo", "1d", "1/3", "2/3", 0.5], ["Se", "2g", 0, 0, 0.3737], ["Se", "2h", "1/3", "2/3", 0.1267], ["Se", "6n", 0.5001, 0.4999, 0.3734], ["Se", "6n", 0.8333, 0.1667, 0.1267]], "relaxed_in": "r²SCAN+rVV10", "starting_structure": "an ordered model of a disordered alloy, made by putting other elements into a structure from the Materials Project or the Crystallography Open Database and relaxing it with the learned potential PET-OMat"}, "ground_state": {"method": "r²SCAN+rVV10", "program": "our DFT code", "energy_above_hull_meV_per_atom": 0, "magnetic_order": "none"}, "notes_on_the_results": {"notes": ["Charges from +2 to −2 were calculated, in a supercell of 72 atoms whose images lie 11.4 Å apart. There, at one mean-value k-point, away from Γ, VASP relaxed eleven defect structures with PBEsol, and then, with r²SCAN+rVV10, the best at each charge that the defect held. A relaxation stops, often at its first step in the second functional, once it is predicted to gain under 4 meV more in the first or 8 meV in the second, and that gain is counted. One that runs out of steps may have up to 50 meV left. The size correction (after Kumagai and Oba) uses a static permittivity of 6.4 to 14.8 by axis. Of three sites it is on the one that is lowest at a charge of +2, by 0.05 and 0.05 eV in PBEsol. Its other charges were started only there, and on another site its levels may differ. Of the four sites that Se has, only three were calculated.", "Aligned by the mean electrostatic potential, HSE06's valence-band top lies 0.19 eV below r²SCAN+rVV10's, and its conduction-band bottom 0.20 eV above r²SCAN+rVV10's, whose gap is 1.09 eV with the supercell's settings. These values leave out spin–orbit coupling, which narrows the ground state's gap by 0.07 eV. Unless it is said below, a deep level stays put while those edges move, so its depth changes by that edge's shift.", "At a charge of 0, its 2 nearest W (at first 2.53 Å away) move about 0.05 Å inwards, and its nearest Mo (at first 2.53 Å away) moves about 0.05 Å inwards. At a charge of −1, with one unpaired electron and 58% of the atoms' spin on one Mo, its 2 nearest W (at first 2.53 Å away) move about 0.05 Å inwards, and its nearest Mo (at first 2.53 Å away) moves about 0.05 Å outwards.", "At a charge of −1 the defect can capture a hole from the valence-band top, which frees 1.02 eV. The atoms then move, by 2.0 amu^½ Å in mass-weighted distance, and give 0.11 eV to phonons, so the emission peaks at 0.91 eV. By the forces that set off that motion, the phonons' mean energy is 18 meV, and so the Huang–Rhys factor is 5.8. That makes the band 0.10 eV wide at half its height in the cold, and 0.18 eV at 300 K. The two states' parabolas cross 2.0 eV up, which is the classical barrier to capture without light. Any error in HSE06's gap passes into these energies. Stiff modes rule the phonons' mean energy, so the Huang–Rhys factor is a lower bound. In our tests in GaN, this method's emission peaks were 0.15 to 0.9 eV too low.", "The remaining notes are on the crystal's structure and ground state.", "At its size, the gap in r²SCAN+rVV10 is typically 20 to 40% too narrow, by our tests, and can be under half the real one."]}, "run_times": {"this_property": ["Our DFT code, r²SCAN single point, 2 runs (24 atoms): 18 s (32 k-points) and 41 s (108 k-points) on 4 vCPUs (AMD EPYC 9R45).", "Our DFT code, r²SCAN single point with band energies (24 atoms, 32 k-points, bands at 40 k-points): 27 s on 16 vCPUs (AMD EPYC).", "Our DFT code, r²SCAN single point with band energies, 3 runs (24 atoms): from 33 s (32 k-points, bands at 8 k-points) to 36 s (75 k-points, bands at 4 k-points) on 4 vCPUs (AMD EPYC), summing to 1.7 min.", "Our DFT code, HSE06 single point with band energies (24 atoms, 32 k-points, bands at 2 k-points): 2.4 min on 32 vCPUs (AMD EPYC).", "Our DFT code, r²SCAN DFPT Γ-point phonons, permittivity and Born charges with their ground state (24 atoms, 75 k-points, further k-points of its own for the field's response): 4.9 min on 16 vCPUs (AMD EPYC).", "pydefect, finite-size charge corrections, 12 runs: 2 s each on 4 vCPUs (Intel Xeon), summing to 24 s.", "Its runs, timed or not, include those on the perfect crystal, and any on an element, but not those behind its hull of competing phases."]}}